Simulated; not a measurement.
{"formula": "Sc6AsN2S3", "space_group": "C2/m", "property": "orbital make-up of the electronic states", "method": {"name": "r²SCAN, with Löwdin's projections of the states", "program": "our DFT code", "known_error": "In our tests on 61 crystals, our DFT code and VASP agreed within 0.05 eV on a centre and 1 point on a share nine times in ten, but another choice of orbitals often changes a share by 10 to 60% of itself, and typically moves a centre by 0.1 eV, or by 0.3 for an early metal's d and 0.7 for a metal's p."}, "notes": ["Our DFT code projects the states on free atoms' orbitals, made orthogonal by Löwdin's method, and our own script averages over energy, so counts and shares are approximate.", "A shell's centre is the mean energy of the middle 80% of its filled states, over all its element's atoms, and its marks are the means around their 10% and 90% points. Its count includes its share of the bonds, so a formally empty shell has one too.", "What a shell has below the lowest energy that is counted, as in the 2s bands of N, O and F, is left out, so its count can be short.", "Energies are from the Fermi level, and states are counted down to −12 eV, or −17 for As 4s. A shell may have gaps between its marks, so its centre is a mean and needn't be a level. Weight in a distant band can pull a mark far out, and the centre too.", "Densities of states are of both spins, and are converged to about 5%, except beside narrow peaks and in dips. Those at the Fermi level are averaged over about 0.1 eV, so beside a steep edge they take in its tail.", "The rest of the states lies in shells that aren't named, such as most elements' outer s, or in no orbital, as between the atoms. Most metals' empty p shells aren't projected on, so their neighbours' counts and shares take in part of that weight.", "The d shell of Sc is wide enough to take in part of the neighbours' states, so its weight in the filled states and at the Fermi level can be too high."], "values": {"filled_shells": {"Sc 3d": {"electrons_per_atom": 1.7, "centre_eV": -3.34, "lower_mark_eV": -6.0, "upper_mark_eV": -0.3}, "As 4s": {"electrons_per_atom": 1.5, "centre_eV": -11.66, "lower_mark_eV": -12.0, "upper_mark_eV": -10.3}, "As 4p": {"electrons_per_atom": 4.0, "centre_eV": -3.37, "lower_mark_eV": -5.6, "upper_mark_eV": -2.1}, "N 2p": {"electrons_per_atom": 4.3, "centre_eV": -4.21, "lower_mark_eV": -5.4, "upper_mark_eV": -3.5}, "S 3p": {"electrons_per_atom": 4.8, "centre_eV": -4.91, "lower_mark_eV": -6.4, "upper_mark_eV": -3.2}}, "states_at_the_fermi_level_per_eV_per_atom": 0.27, "mean_states_per_eV_per_atom_in_ranges_from_the_fermi_level": {"−1.5 to 0 eV": 0.17, "−0.3 to 0 eV": 0.36, "0 to 0.3 eV": 0.23, "0 to 1.5 eV": 0.48}, "shares_at_the_fermi_level_percent": {"Sc 3d": 87, "S 3p": 5, "As 4p": 2, "N 2p": 2, "the rest": 4}, "states_at_the_fermi_level_per_eV_per_atom_of_its_element": {"Sc 3d": 0.48, "As 4s": 0.005, "As 4p": 0.079, "N 2p": 0.031, "S 3p": 0.051}}, "structure": {"cell": {"a": 15.638, "b": 3.512, "c": 7.224, "beta": 104.17}, "sites": [["Sc", "4i", 0.1735, 0, 0.1293], ["Sc", "4i", 0.1806, 0, 0.5629], ["Sc", "4i", 0.4768, 0, 0.7316], ["As", "2a", 0, 0, 0], ["N", "4i", 0.3284, 0, 0.6594], ["S", "2c", 0, 0, 0.5], ["S", "4i", 0.3374, 0, 0.1689]], "relaxed_in": "r²SCAN", "starting_structure": "a calculated one from the Alexandria database"}, "ground_state": {"method": "r²SCAN", "program": "our DFT code", "energy_above_hull_meV_per_atom": 106, "magnetic_order": "none"}, "notes_on_the_results": {"notes": ["Within 1.5 eV of the Fermi level the density of states, per eV and atom and averaged over about 0.1 eV, is highest (0.79) at the upper end of that range. Within 1.5 eV of the Fermi level it is lowest (0.027) at −1.35 eV."]}, "run_times": {"this_property": ["Our DFT code, r²SCAN single point with density of states (12 atoms, 500 k-points, 3,610-point k-mesh for the density of states): 65 s on 16 vCPUs (AMD EPYC)."]}}